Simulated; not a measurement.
{"formula": "Sc4HfAl5", "space_group": "P4/mmm", "property": "optical response and colour of a metal", "method": {"name": "r²SCAN", "program": "dft", "known_error": "In our tests on 21 metals, its reflectance near 633 nm missed the measured one by 4 percentage points in the median, but by 19 to 28 in copper, TiN and AuAl₂, and in an earlier test by 38 in VN."}, "notes": ["The spectrum is that of independent particles, without local fields or spin–orbit coupling. The free electrons' damping isn't calculated, but taken as 0.1 eV. The transitions between bands are smeared by 0.1 eV, and their lifetimes, which would smooth peaks and dips, are left out.", "A reflectance is a flat surface's at normal incidence, and the colour is that of its mirror reflection in daylight. They and ε are means over polarisations. The film is free-standing and has that mean ε, and the sunlight is AM1.5G. The sphere is far smaller than the wavelength, and a value for a range is a mean over photon energy.", "These are the figures of the magnetic order that is given, and can change much with that order. The plasma energy and colour can be far off if the moments are false.", "The lowest plasmon is taken as the first energy at which ε₁ rises through zero with an ε₂ under 2, or under 5 if that zero is sharp. The strongest peak of energy loss can lie far higher. Over 8 eV ε₁ often grazes zero, so the plasmon can be many eV wide, and another zero could have counted. Its energy hasn't been tested against measurement."], "caution": "The crystal's structure or ground state is in some doubt; see the notes after the results.", "values": {"unscreened_plasma_energy_of_free_electrons_eV": 3.86, "least_unscreened_plasma_energy_over_polarisations_eV": 3.06, "polarisation_of_plasmon_and_onset": "across c", "lowest_plasmon_eV": 15.07, "interband_onset_eV": null, "reflectance_percent": {"450 nm": 48, "550 nm": 50, "633 nm": 53, "650 nm": 53}, "permittivity_at_633_nm": {"ε1": -0.87, "ε2": 18}, "interband_ε2": {"0.5 eV": 44, "0.75 eV": 30, "1 eV": 31, "1.25 eV": 21, "1.5 eV": 20, "2 eV": 17, "3 eV": 13, "5 eV": 9.5}, "plasmonic_quality_−ε1/ε2_at_633_nm": 0.05, "colour_CIELAB": {"L*": 76, "a*": 1, "b*": 2, "C*": 3}, "sunlight_absorbed_by_an_opaque_piece_percent": 44, "daylight_through_a_10_nm_film_percent": 28, "width_of_hyperbolic_range_eV": 0.0, "absorption_of_a_small_sphere_in_water_um2_per_um3": {"400 to 700 nm": 17, "700 to 1350 nm": 6.3}, "mean_interband_ε2_from_800_to_2500_nm": 28}, "structure": {"cell": {"a": 3.037, "c": 20.793}, "sites": [["Sc", "2g", 0, 0, 0.1991], ["Sc", "2g", 0, 0, 0.3996], ["Hf", "1a", 0, 0, 0], ["Al", "1d", 0.5, 0.5, 0.5], ["Al", "2h", 0.5, 0.5, 0.0979], ["Al", "2h", 0.5, 0.5, 0.2994]], "relaxed_in": "r²SCAN", "starting_structure": "a calculated one from the Alexandria database"}, "ground_state": {"method": "r²SCAN", "program": "dft", "energy_above_hull_meV_per_atom": 22, "magnetic_order": "antiferromagnetic", "kind_of_order_is_decided_in_this_method": false}, "notes_on_the_results": {"notes": ["The free electrons' plasma energy is 3.86 eV (4.2 across c and 3.1 along c). The plasmon is given for light polarised across c, where the crystal conducts best. That polarisation's ε₁ first rises through zero at 1.67 eV, but with an ε₂ of 18 that is too damped to count as a plasmon. The lowest zero that is sharp, or has little loss, is the plasmon at 15.07 eV.", "For light polarised across c, the ε₂ of the transitions between bands is already over 1 at 0.3 eV, the lowest energy that is looked at, so no onset is given. A clear window, in which it stays under 1 just above the plasmon, is looked for only where the plasmon lies under 5 eV.", "At 633 nm, by axis, ε is 0.80 + 17i across c and −4.2 + 19i along c. Depending on the polarisation, it reflects 50% across c and 57% along c, a contrast of 7 points.", "The absorption of a small sphere of it in water has no strong, clear peak between 0.5 and 5 eV, but rises to 50 μm² per μm³ by 5 eV. The sphere's plasmon needs ε₁ near −3.5 and a small ε₂.", "From 4.29 eV to 6.12 eV, ε₁ is negative for one polarisation and positive for another, and that is the widest of several such stretches. But to count as hyperbolic it has to be larger in size than ε₂ in both, and no such range is 0.05 eV wide. Within that stretch it comes nearest at 5.36 eV, where ε is −2.4 + 10i across c and 1.9 + 7.9i along c.", "The remaining notes are on the crystal's structure and ground state.", "The magnetic order is undecided, since the lowest states are too close to rank with confidence. DFT often gives a metal weak moments that the real one lacks, so this one's may not be real."]}, "run_times": {"this_property": ["r²SCAN single point with independent-particle optics (10 atoms, 512 k-points, 128-point k-mesh for the optics, 126 bands, k·p interpolation between the k-points, spin-polarised): 57 s on 16 vCPUs (AMD EPYC)."]}}